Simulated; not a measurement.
{"formula": "Hg2PuCl8", "space_group": "P-1", "property": "refractive index and optical absorption", "method": {"name": "r²SCAN+rVV10 by independent particles, moved to HSE06's gap, without excitons, local fields, phonons or spin–orbit coupling", "program": "dft", "known_error": "We have no test on magnets, and in our tests on 54 other crystals with direct gaps over 1.2 eV, it missed the refractive index measured below the gap by 3% on average."}, "notes": ["Spin–orbit coupling, which is left out, splits a partly filled f shell, and may change the gap and this spectrum markedly.", "The onsets share the error of HSE06's gap. We have no test on such magnets, and in our tests on four magnetic dioxides of actinides HSE06 missed the measured gap by 0.3 eV on average.", "Coordinates of k are in the reciprocal axes of the conventional cell.", "The remaining notes are on the crystal's structure and ground state.", "A partly filled 5f shell has several states in r²SCAN, and a calculation can end in one that is up to 0.1 eV per atom above the lowest, with another gap and another ranking of the magnetic orders.", "r²SCAN puts the filled 5f levels of plutonium too high and the empty ones too low, so the real gap may be much wider than r²SCAN's, as it was by 1.5 to 2 eV in our tests of three dioxides.", "r²SCAN+rVV10 can choose the wrong magnetic order, or give one to a crystal that really has none."], "caution": "Some of these results are doubtful; see the notes after them.", "structure": {"cell": {"a": 7, "b": 6.619, "c": 7.406, "alpha": 92.5, "beta": 99.06, "gamma": 116.08}, "sites": [["Hg", "2i", 0.5026, 0.218, 0.6569], ["Pu", "1a", 0, 0, 0], ["Cl", "2i", 0.2383, 0.2635, 0.2976], ["Cl", "2i", 0.2384, 0.795, 0.0143], ["Cl", "2i", 0.2434, 0.769, 0.5297], ["Cl", "2i", 0.2653, 0.309, 0.815]], "relaxed_in": "r²SCAN+rVV10", "starting_structure": "a calculated one from the Alexandria database"}, "values": {"refractive_index_at_long_wavelengths": 1.98, "electronic_permittivity": 3.91, "refractive_index_at_589_nm": 2.08, "refractive_index_at_589_nm_by_polarisation": {"at 40° from b": 1.97, "at 51° from c": 2.1, "at 16° from a": 2.18}, "birefringence_at_long_wavelengths": 0.172, "birefringence_at_589_nm": 0.21, "abbe_number": null, "onset_of_direct_absorption_at_1_per_μm_eV": 2.26, "onset_above_band_gap_eV": 0.16, "onset_of_direct_absorption_at_10_per_μm_eV": 4.46, "direct_absorption_at_589_nm_per_μm": 0, "efficiency_of_an_ideal_solar_cell_0.5_μm_thick_by_direct_absorption_percent": 14.3}, "ground_state": {"method": "r²SCAN+rVV10", "program": "dft", "energy_above_hull_meV_per_atom": 48, "magnetic_order": "ferromagnetic", "kind_of_order_is_decided_in_this_method": false}, "notes_on_the_results": {"notes": ["Every transition is moved up by 1.11 eV, which makes the least direct gap 2.19 eV, as in HSE06. The band gap in HSE06 is 2.10 eV, and without phonons nothing is absorbed between the two.", "The transition across r²SCAN+rVV10's least direct gap, at the zone-boundary point k = (0.5, 0, 0), is forbidden or nearly so: its Kane energy 2|p|²/m is under 0.01 eV. No transition at that point up to 3.0 eV higher has a mean Kane energy of 1 eV.", "Some polarisation reaches 1 per μm at 2.24 eV, and at 2.56 eV all of them do, a spread of 0.32 eV. The first polarisation lies at 17° from a and the last at 20° from c, 83° apart. In between, the strongest absorption falls back to 1.8 per μm, at 2.48 eV.", "Up to 9 eV, the mean ε₂, smoothed by 0.1 eV, has peaks of 0.74 at 3.6 eV and 4.1 at 6.6 eV.", "The mean index rises by 0.0977 from 656 to 486 nm, for an Abbe number of 11.1, which doesn't count, since the crystal absorbs at or near those wavelengths.", "Sunlight (AM1.5G) offers 12.5 mA/cm² above the band gap of 2.10 eV, of which a film 500 nm thick on a mirror, with no reflection at its front, absorbs 8.7 by direct transitions. With only the radiative loss of a perfect absorber with that gap, a film's efficiency would be 14.3%. That is as uncertain as the absorption near the edge.", "The shift exceeds the gap that it corrects, so the strength of the absorption near the edge is uncertain. Where that absorption is strong, the index is uncertain too, even at long wavelengths. In a magnet one shift for all transitions is crude, and those within an ion's own shell, which colour many such crystals, are missing. Local fields would lower the index and the absorption most for light polarised perpendicular to its layers. In our tests on four layered semiconductors, that index less the one within the layers was 0.2 to 0.6 too high, so a large birefringence may be half the real one, and a small one many times too small or of the wrong sign. With Pu, spin–orbit coupling could lower the edge by anything from almost nothing to about 1.2 eV, and no value from this spectrum is corrected for that. If p, d or f levels of Hg and Pu form a band edge, spin–orbit coupling mixes them, which can brighten a weak or forbidden transition, though not one that parity forbids, and can shrink the spread between polarisations. r²SCAN+rVV10 misplaces the f levels of Pu, so the transitions from or to them are unreliable.", "The remaining notes are on the crystal's structure and ground state.", "The ground state's moments on plutonium are the spins alone, without the orbital moments that spin–orbit coupling brings. The real moments on plutonium, and their order, may be quite different, or they may vanish.", "The magnetic order is undecided, since the lowest states are too close to rank with confidence."]}, "run_times": {"this_property": ["HSE06 single point with band energies, 2 runs (11 atoms, 36 k-points, bands at 7 k-points, spin-polarised): 10 to 14 min each on 16 vCPUs (Intel Xeon).", "PBEsol+U single point, 2 runs (11 atoms, 8 k-points, spin-polarised): 22 to 33 s each on 4 vCPUs (Intel Xeon).", "PBEsol+U search for the lowest filling of the orbitals (11 atoms, 8 k-points, spin-polarised, light settings): 57 s on 4 vCPUs (Intel Xeon).", "r²SCAN+rVV10 single point with independent-particle optics, 2 runs (11 atoms, 160 k-points, spin-polarised): 4.8 min (1 k-point for the optics, 30 empty bands) and 17 min (67 empty bands, k·p interpolation between the k-points) on 16 vCPUs (Intel Xeon).", "Together these used 12 vCPU-hours."]}}